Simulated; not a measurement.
{"formula": "ZnIn2SnO6", "space_group": "R3", "property": "electric field gradients and quadrupole couplings", "method": {"name": "r²SCAN", "program": "dft", "known_error": "In our tests on 74 crystals, 83 quadrupole couplings of various elements lay typically 10% from the measured ones, and within 25% four times in five, though small ones can be far off."}, "notes": ["The gradients are for atoms at rest. Vzz is the tensor's principal value of largest size. A coupling is the size of eQVzz/h, for the isotope's tabulated quadrupole moment Q (Stone, IAEA, INDC(NDS)-0833, 2021). A site's number counts its element's sites in the structure's order.", "Spin–orbit coupling is left out, which can move the gradients at and beside In and Sn. In our tests it moved some heavy elements' by next to nothing, and Bi's in Bi₂Se₃ by over half.", "The remaining notes are on the crystal's structure and ground state.", "The gap of an oxide of Zn, Cd, In or tetravalent Sn in r²SCAN is often half the real one."], "caution": "Some of these results are doubtful; see the notes after them.", "structure": {"cell": {"a": 5.398, "c": 14.326}, "sites": [["Zn", "3a", 0, 0, 0], ["In", "3a", 0, 0, 0.2199], ["In", "3a", 0, 0, 0.7235], ["Sn", "3a", 0, 0, 0.5121], ["O", "9b", 0.012, 0.7118, 0.6112], ["O", "9b", 0.0198, 0.3137, 0.1135]], "relaxed_in": "r²SCAN", "starting_structure": "a calculated one from the Alexandria database"}, "values": {"sites": {"Zn": {"Vzz_1e21_V_per_m2": 3.51, "asymmetry": 0.0, "isotope": "67Zn", "quadrupole_coupling_size_MHz": 10.4, "highest_NQR_line_MHz": 3.11}, "In1": {"Vzz_1e21_V_per_m2": 5.7, "asymmetry": 0.0, "Vzz_axis": "along c", "isotope": "115In", "quadrupole_coupling_size_MHz": 106, "highest_NQR_line_MHz": 17.7}, "In2": {"Vzz_1e21_V_per_m2": 4.68, "asymmetry": 0.0, "Vzz_axis": "along c", "isotope": "115In", "quadrupole_coupling_size_MHz": 87.4, "highest_NQR_line_MHz": 14.6}, "Sn": {"Vzz_1e21_V_per_m2": 3.23, "asymmetry": 0.0}, "O1": {"Vzz_1e21_V_per_m2": -4.41, "asymmetry": 0.26, "isotope": "17O", "quadrupole_coupling_size_MHz": 2.73, "highest_NQR_line_MHz": 0.808}, "O2": {"Vzz_1e21_V_per_m2": -5.74, "asymmetry": 0.82, "isotope": "17O", "quadrupole_coupling_size_MHz": 3.55, "highest_NQR_line_MHz": 0.969}}}, "ground_state": {"method": "r²SCAN", "program": "dft", "energy_above_hull_meV_per_atom": 40, "magnetic_order": "none"}, "notes_on_the_results": {"notes": ["By Löwdin's projections, In1's p orbital along the axis of Vzz holds 0.39 electrons, and the two across it 0.40 each on average; In2's p orbital along the axis of Vzz holds 0.38 electrons, and the two across it 0.41 each on average. These counts move charge from anions to cations, so they compare only between sites with like neighbours, and to about 0.03 electron. In our tests an imbalance of under 0.2 electron followed the gradient poorly.", "Where the asymmetry is near 1, Vzz's sign and axis say little."]}, "run_times": {"this_property": ["r²SCAN single point with electric field gradients (10 atoms, 7×7×7 k-mesh): 11 s on 4 vCPUs (AMD EPYC).", "r²SCAN single point (10 atoms, 7×7×7 k-mesh): 16 s on 4 vCPUs (AMD EPYC).", "Together these used 1.8 vCPU-minutes."]}}